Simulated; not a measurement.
{"formula": "K2Pd2US4", "space_group": "C2/m", "property": "electric field gradients and quadrupole couplings", "method": {"name": "r²SCAN", "program": "dft", "known_error": "In our tests on 74 crystals, none a known magnet or with a U, 83 quadrupole couplings lay typically 10% from the measured ones, but small ones can be far off, and in four salts with nearly degenerate d orbitals Fe's Mössbauer splittings were mostly 1.6 to 3 times too large."}, "notes": ["The gradients are for atoms at rest. Vzz is the tensor's principal value of largest size. A coupling is the size of eQVzz/h, for the isotope's tabulated quadrupole moment Q (Stone, IAEA, INDC(NDS)-0833, 2021). A site's number counts its element's sites in the structure's order.", "Spin–orbit coupling is left out, which can move the gradients at and beside U. In our tests it moved some heavy elements' by next to nothing, and Bi's in Bi₂Se₃ by over half.", "The gradients are those of the magnetic state, whose order, uneven filling of the orbitals or slight distortion can give a site a gradient or an asymmetry that the structure's symmetry forbids. Where it makes a site's atoms differ, the largest is given. An NQR line leaves out the hyperfine field of that order, which would split it.", "The remaining notes are on the crystal's structure and ground state.", "A partly filled 5f shell has several states in r²SCAN, and a calculation can end in one that is up to 0.1 eV per atom above the lowest, with another gap and another ranking of the magnetic orders. In our tests, r²SCAN's volumes for metals with moments on uranium ran from 4% too small to 7% too large.", "DFT can miss strong correlation in the 5f bands of uranium, so the real states at the Fermi level may be quite different.", "r²SCAN can give a metal moments that are too large, or that the real one lacks, and can choose the wrong order."], "caution": "Some of these results are doubtful; see the notes after them.", "values": {"sites": {"K": {"Vzz_1e21_V_per_m2": -1.64, "asymmetry": 0.05, "Vzz_axis": "at 58° to its shortest bond (to S)", "isotope": "39K", "quadrupole_coupling_size_MHz": 2.4, "highest_NQR_line_MHz": 1.2}, "Pd": {"Vzz_1e21_V_per_m2": null}, "U": {"Vzz_1e21_V_per_m2": null}, "S1": {"Vzz_1e21_V_per_m2": -7.33, "asymmetry": 0.95, "isotope": "33S", "quadrupole_coupling_size_MHz": 12.3, "highest_NQR_line_MHz": 7.02}, "S2": {"Vzz_1e21_V_per_m2": 2.77, "asymmetry": 0.27, "isotope": "33S", "quadrupole_coupling_size_MHz": 4.65, "highest_NQR_line_MHz": 2.35}}}, "structure": {"cell": {"a": 14.526, "b": 3.981, "c": 7.58, "beta": 110.02}, "sites": [["K", "4i", 0.1347, 0, 0.5702], ["Pd", "4i", 0.3123, 0, 0.9858], ["U", "2a", 0, 0, 0], ["S", "4i", 0.1906, 0, 0.1885], ["S", "4i", 0.484, 0, 0.2305]], "relaxed_in": "r²SCAN", "starting_structure": "a calculated one from the Alexandria database"}, "ground_state": {"method": "r²SCAN", "program": "dft", "energy_above_hull_meV_per_atom": 47, "magnetic_order": "antiferromagnetic"}, "notes_on_the_results": {"notes": ["In 10²¹ V/m², Vzz comes out as +7.91 (asymmetry 0.17) at Pd. That isn't given as a value, since it's what is left of large parts that cancel, on which our codes have disagreed.", "In 10²¹ V/m², Vzz comes out as +21.9 (asymmetry 0.72) at U. That isn't given as a value, since the f shell may be partly filled, and this calculation can't be relied on for which of its orbitals are filled.", "At S1 and S2, a coarser mesh of k-points may change the gradient by up to a quarter, or by 0.04 × 10²¹ V/m² where it is small.", "Where the asymmetry is near 1, Vzz's sign and axis say little.", "The remaining notes are on the crystal's structure and ground state.", "The ground state's moments on uranium are the spins alone, without the orbital moments that spin–orbit coupling brings. The real moments on uranium, and their order, may be quite different, and in many such metals they vanish.", "The ground state's bands, in r²SCAN, touch or overlap only slightly, and that functional can close a real gap.", "Spin–orbit coupling takes the ground state's density of states at the Fermi level from 0.19 to 0.29 per eV per atom."]}, "run_times": {"this_property": ["r²SCAN single point with electric field gradients, with its SCF unconverged (18 atoms, 512 k-points, spin-polarised): 11 min on 16 vCPUs (AMD EPYC).", "r²SCAN single point with electric field gradients (18 atoms, 512 k-points, spin-polarised): 19 min on 32 vCPUs (Intel Xeon).", "r²SCAN single point with electric field gradients (18 atoms, 252 k-points, spin-polarised): 17 min on 16 vCPUs (Intel Xeon).", "Together these used 18 vCPU-hours."]}}